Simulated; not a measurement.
{"formula": "SrTi(AsO4)2", "space_group": "C2/m", "property": "Seebeck coefficient against doping and temperature", "of": {"carriers": "holes"}, "method": {"name": "Boltzmann equation at a constant relaxation time, on HSE06's bands with spin–orbit coupling, as our own script fitted them to its levels and r²SCAN's", "program": "The DFT code and BoltzTraP2 26.3.1", "known_error": "In our only tests with gaps over 1 eV in r²SCAN, on three oxides and TiCoSb, whose gaps reach 2.2 eV, it fell short of all 14 measured coefficients, typically by a third."}, "notes": ["BoltzTraP2 interpolated the bands from 219 k-points that symmetry leaves distinct, and misses further points near the edges by about 1 meV.", "Each mass is that of one parabolic band with as many holes and the same conductivity or Seebeck coefficient.", "While one sign of carrier conducts, the coefficient depends on how the relaxation time changes with energy, and not on its length. The second set of values has scattering in proportion to the density of states, which in doped crystals missed measurements by more, nearly always falling short, and sometimes had the wrong sign.", "Doping only moves the Fermi level in the static crystal's bands, which is crude at 10²¹ per cm³. Phonon drag and polarons are left out, and whether the crystal can be so doped or so heated isn't calculated.", "The remaining notes are on the crystal's structure and ground state.", "The gap in r²SCAN is typically 20 to 30% too narrow, by our tests."], "caution": "Some of these results are doubtful; see the notes after them.", "values": {"net_doping_per_cm3": [1e+18, 1e+19, 1e+20, 1e+21], "seebeck_coefficient_microvolt_per_K": {"300 K": [704, 506, 309, 124], "600 K": [772, 573, 375, 180], "900 K": [810, 612, 413, 217]}, "seebeck_coefficient_with_scattering_by_density_of_states_microvolt_per_K": {"300 K": [655, 457, 264, 100], "600 K": [745, 546, 349, 162], "900 K": [786, 588, 390, 195]}, "seebeck_coefficient_by_axis_microvolt_per_K": {"best conducting": {"300 K": [709, 511, 314, 130], "600 K": [777, 579, 381, 185], "900 K": [807, 609, 410, 212]}, "second": {"300 K": [698, 500, 303, 113], "600 K": [757, 559, 360, 163], "900 K": [801, 602, 404, 210]}, "third": {"300 K": [670, 472, 275, 92], "600 K": [837, 640, 445, 284], "900 K": [950, 752, 555, 363]}}, "conductivity_over_relaxation_time_1e18_per_ohm_m_s": {"300 K": [0.0095, 0.095, 0.95, 8.8], "600 K": [0.0081, 0.081, 0.81, 7.6], "900 K": [0.0071, 0.071, 0.71, 6.7]}, "conductivity_over_relaxation_time_by_axis_1e18_per_ohm_m_s": {"best conducting": {"300 K": [0.017, 0.17, 1.7, 16], "600 K": [0.016, 0.16, 1.6, 15], "900 K": [0.014, 0.14, 1.4, 13]}, "second": {"300 K": [0.011, 0.11, 1.1, 9.5], "600 K": [0.0084, 0.084, 0.83, 7.5], "900 K": [0.0069, 0.069, 0.68, 6.3]}, "third": {"300 K": [0.00056, 0.0056, 0.054, 0.39], "600 K": [0.00048, 0.0048, 0.047, 0.46], "900 K": [0.0007, 0.007, 0.071, 0.76]}}, "fermi_level_below_the_valence_band_top_eV": {"300 K": [-0.15, -0.09, -0.03, 0.06], "600 K": [-0.35, -0.23, -0.11, 0.03], "900 K": [-0.57, -0.39, -0.21, -0.02]}, "conductivity_mass_in_electron_masses": {"300 K": [3.0, 3.0, 3.0, 3.2], "600 K": [3.5, 3.5, 3.5, 3.7], "900 K": [4.0, 4.0, 4.0, 4.2]}, "seebeck_mass_in_electron_masses": {"300 K": [5.1, 5.1, 5.1, 4.7], "600 K": [4.3, 4.3, 4.3, 4.0], "900 K": [3.9, 3.9, 3.9, 3.7]}, "highest_power_factor_over_relaxation_time_1e10_W_per_m_K2_s": {"300 K": 14, "600 K": 25, "900 K": 32}, "doping_at_that_power_factor_per_cm3": {"300 K": 6e+20, "600 K": 1e+21, "900 K": 1e+21}, "seebeck_coefficient_at_that_power_factor_microvolt_per_K": {"300 K": 165, "600 K": 180, "900 K": 217}, "gap_of_these_bands_eV": 4.16}, "structure": {"cell": {"a": 8.223, "b": 5.46, "c": 7.42, "beta": 93.28}, "sites": [["Sr", "2a", 0, 0, 0], ["Ti", "2c", 0, 0, 0.5], ["As", "4i", 0.3685, 0, 0.7166], ["O", "4i", 0.2293, 0, 0.5412], ["O", "4i", 0.3012, 0, 0.9222], ["O", "8j", 0.0136, 0.2463, 0.3058]], "relaxed_in": "r²SCAN", "starting_structure": "a calculated one, made by putting other elements into a structure from the Materials Project or the Crystallography Open Database and relaxing it with the learned potential PET-OMat"}, "ground_state": {"method": "r²SCAN", "program": "dft", "energy_above_hull_meV_per_atom": 14, "magnetic_order": "none"}, "notes_on_the_results": {"notes": ["The bands are r²SCAN's, corrected by a fit to HSE06's own levels at 47 k-points. Near the edges the fit misses a point that is left out of it by about 4 meV, on average.", "The bands have a gap of 4.16 eV, against a gap of 2.84 eV in r²SCAN with spin–orbit coupling.", "Within 0.3 eV of their top, the valence bands have maxima at the zone-boundary point k = (1, 0, 0) (one valley), at the zone-boundary point k = (0, 0, 0.5) (one valley, 0.19 eV lower) and at the zone-boundary point k = (1, 0, 0) (one valley, 0.30 eV lower). Here k is in the reciprocal axes of the conventional cell. Valleys with a barrier of under 15 meV between them count as one.", "The values without an axis are for grains of all orientations side by side. In so low a symmetry the axes are the conductivity's principal ones, which are found anew at each doping and temperature. It can conduct under 5% as well along the third as it does at best, so the coefficient there is of little use.", "The highest power factor is sought among the dopings of 10¹⁷ to 10²¹ per cm³ that give the coefficient the carriers' own sign, and leave the Fermi level within 0.5 eV of the gap. At 600 and 900 K it is still rising at one of those limits."]}, "run_times": {"this_property": ["r²SCAN+SOC single point with band energies, 4 runs (12 atoms, 63 k-points): from 14 s (bands at 11 k-points) to 28 s (bands at 72 k-points) on 16 vCPUs (Intel Xeon), summing to 77 s.", "Gaussian-process model of a hybrid's correction to the bands, 3 runs: 1 to 2 s each on 4 vCPUs (Intel Xeon), summing to 5 s.", "HSE06+SOC single point with band energies, 2 runs (12 atoms, 24 k-points, light settings): 66 s (bands at 20 k-points) and 2.0 min (bands at 16 k-points) on 16 vCPUs (Intel Xeon).", "BoltzTraP2, band interpolation and Boltzmann transport (12 atoms, 11 bands, 219 irreducible k-points): 6 s on 4 vCPUs (Intel Xeon).", "BoltzTraP2, band interpolation and search for valleys (12 atoms, 11 bands, 219 irreducible k-points): 2 s on 4 vCPUs (Intel Xeon).", "Together these used 71 vCPU-minutes."]}}